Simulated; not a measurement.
{"formula": "VFePd4", "space_group": "P4/mmm", "property": "Bader charges", "method": {"name": "r²SCAN, with Bader's analysis of the density", "program": "our DFT code", "known_error": "In our tests on over 100 crystals, our DFT code's and VASP's mean charges of an element differed by 0.01 e in the median, and by about 0.3 e at most, in perchlorates, where our DFT code's match a calculation with all the electrons."}, "notes": ["Sites are numbered by element in the order of the structure's list, and are given only where an element's atoms differ by 0.05 e or more.", "A Bader charge is not an oxidation state: in a salt it's usually smaller, and in an alloy it also counts how the atoms share the space.", "Our own script averages the atoms' charges, and gives any maximum of the density on a bond between two like atoms of a non-metal or metalloid to those atoms.", "Electrons between the atoms, as in an electride, count as an atom's unless the density has a maximum there.", "The remaining notes are on the crystal's structure and ground state.", "r²SCAN puts the magnetic metals Cr, Fe and Co too low in energy beside many of their compounds, so one that has been made can seem unstable, most of all where that element is among its competing phases.", "r²SCAN can give a metal moments that are too large, or that the real one lacks, and can choose the wrong order."], "caution": "The crystal's structure or ground state is in some doubt; see the notes after the results.", "structure": {"cell": {"a": 2.752, "c": 11.384}, "sites": [["V", "1a", 0, 0, 0], ["Fe", "1d", 0.5, 0.5, 0.5], ["Pd", "2g", 0, 0, 0.344], ["Pd", "2h", 0.5, 0.5, 0.1616]], "relaxed_in": "r²SCAN", "starting_structure": "a calculated one from the Alexandria database"}, "values": {"mean_charges_e": {"V": 1.08, "Fe": 0.68, "Pd": -0.44}, "charges_of_unlike_sites_e": {"Pd1": -0.35, "Pd2": -0.53}, "mean_basin_volumes_Å3": {"V": 10.3, "Fe": 10.7, "Pd": 16.3}}, "ground_state": {"method": "r²SCAN", "program": "our DFT code", "energy_above_hull_meV_per_atom": 32, "magnetic_order": "antiferromagnetic"}, "notes_on_the_results": {"notes": ["The remaining notes are on the crystal's structure and ground state.", "In its magnetic order, a distortion strains the crystal by up to 0.4%, which is averaged out in the structure that is given."]}, "run_times": {"this_property": ["Our DFT code, r²SCAN single point with Bader charges (24 atoms, 288 k-points, spin-polarised): 61 s on 16 vCPUs (AMD EPYC)."]}}